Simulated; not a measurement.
{"formula": "C11H15BO3", "space_group": "P-1", "property": "effective masses", "method": {"name": "r²SCAN+rVV10 without spin–orbit coupling or phonons, as the bare bands' conductivity masses, averaged over each edge's carriers at 300 K", "program": "The DFT code and BoltzTraP2 26.3.1"}, "notes": ["A carrier's mass is the harmonic mean over directions.", "The distance to the next band is the least at one k-point, among the states within 0.1 eV of the edge.", "A density-of-states mass gives the effective density of states at 300 K, and can lie under the conductivity mass where a band isn't parabolic.", "Values are capped at 50 mₑ. A heavier mass is only rough, and the interpolation's noise can make it far too light.", "Coordinates of k are in the reciprocal axes of the conventional cell.", "The remaining notes are on the crystal's structure and ground state.", "In a crystal of molecules, the gap in r²SCAN+rVV10 was typically 35 to 45% narrower than by G₀W₀ in our tests."], "caution": "Some of these results are doubtful; see the notes after them.", "structure": {"cell": {"a": 6.931, "b": 7.729, "c": 10.366, "alpha": 97.26, "beta": 94.43, "gamma": 107.62}, "sites": [["C", "2i", 0.0141, 0.089, 0.2633], ["C", "2i", -0.0092, 0.197, 0.6678], ["C", "2i", 0.0788, 0.0532, 0.6691], ["C", "2i", 0.0535, 0.3541, 0.5984], ["C", "2i", 0.1283, 0.3418, 0.0734], ["C", "2i", 0.1813, 0.8104, 0.2679], ["C", "2i", 0.1854, 0.0972, 0.1982], ["C", "2i", 0.268, 0.9538, 0.2019], ["C", "2i", 0.2862, 0.2634, 0.1342], ["C", "2i", 0.409, 0.2145, 0.0266], ["C", "2i", 0.4331, 0.4085, 0.2425], ["H", "2i", -0.0428, 0.4444, 0.6072], ["H", "2i", 0.0513, 0.8003, 0.736], ["H", "2i", 0.0176, 0.2384, -0.0001], ["H", "2i", 0.0453, 0.3934, 0.1463], ["H", "2i", 0.2049, 0.4571, 0.0251], ["H", "2i", 0.2502, 0.7024, 0.2726], ["H", "2i", 0.3139, 0.1005, 0.9527], ["H", "2i", 0.3521, 0.448, 0.3218], ["H", "2i", 0.4021, 0.9544, 0.155], ["H", "2i", 0.3294, 0.2612, 0.5296], ["H", "2i", 0.4227, 0.8598, 0.5589], ["H", "2i", 0.4678, 0.3333, 0.9774], ["H", "2i", 0.4518, 0.645, 0.7152], ["H", "2i", 0.5112, 0.532, 0.2025], ["H", "2i", 0.4599, 0.8213, 0.9339], ["B", "2i", 0.2677, 0.0298, 0.6], ["O", "2i", 0.1955, 0.3936, 0.5321], ["O", "2i", 0.3098, 0.8705, 0.6078], ["O", "2i", 0.3869, 0.1587, 0.5363]], "relaxed_in": "r²SCAN+rVV10", "starting_structure": "a measured one from the Crystallography Open Database"}, "values": {"electron_mass_mₑ": 29, "electron_masses_by_direction_mₑ": {"at 14° from the normal to the bc plane": 18, "at 14° from [11−1]": 30, "at 22° from [011]": "over 50"}, "electron_density_of_states_mass_mₑ": 16, "effective_density_of_conduction_states_at_300_K_per_cm3": 1.6e+21, "conduction_bottom_at": "zone-boundary point k = (0, 0.5, −0.5)", "distance_to_the_next_conduction_band_eV": 0.0, "hole_mass_mₑ": 22, "hole_masses_by_direction_mₑ": {"along [1−10]": 7.5, "at 17° from [110]": "over 50", "at 16° from the normal to the ab plane": "over 50"}, "hole_density_of_states_mass_mₑ": 16, "effective_density_of_valence_states_at_300_K_per_cm3": 1.7e+21, "valence_top_at": "zone-boundary point k = (0, 0.5, −0.5)", "distance_to_the_next_valence_band_eV": 0.19}, "ground_state": {"method": "r²SCAN+rVV10", "program": "dft", "energy_above_hull_meV_per_atom": 143, "magnetic_order": "none"}, "notes_on_the_results": {"notes": ["Electrons, whose edge lies at the zone-boundary point k = (0, 0.5, −0.5): 18.5 mₑ at 14° from the normal to the bc plane, 29.9 at 14° from [11−1] and 62 at 22° from [011], with a harmonic mean of 28.9. Their density-of-states mass, with all bands and valleys, is 16.1 mₑ. At the edge's own wavevector, the next band lies 0.08 eV higher. Among the states within 0.1 eV of the edge, that vertical distance falls to zero.", "Holes, whose edge lies at the zone-boundary point k = (0, 0.5, −0.5): 7.49 mₑ along [1−10], 280 at 17° from [110] and 980 at 16° from the normal to the ab plane, with a harmonic mean of 21.7. Their density-of-states mass, with all bands and valleys, is 16.4 mₑ. At the edge's own wavevector, the next band lies 0.28 eV lower. Among the states within 0.1 eV of the edge, that vertical distance falls to about 0.19 eV.", "HSE06 puts the valence top at zone-boundary point k = (0.5, −0.5, 0), so the holes' masses may differ from these.", "A check of the slopes at some points suggests that the interpolation makes the electrons about 8% too heavy.", "The remaining notes are on the crystal's structure and ground state.", "Its volume ends 9% smaller and its cell's c ends 7% shorter than in the measured structure from which it began. The calculation leaves out thermal and zero-point expansion."], "on_the_method": {"known_error": "We have no test on crystals of molecules or on bands as narrow as its electrons' and holes', whose masses depend strongly on the functional, and whose real carriers often hop as small polarons."}}, "run_times": {"this_property": ["r²SCAN+rVV10 single point with band energies, 5 runs (60 atoms, 24 k-points): from 9 s (bands at 1 k-point) to 60 s (bands at 118 k-points) on 16 vCPUs (Intel Xeon), summing to 3.2 min.", "BoltzTraP2, band interpolation and Boltzmann transport (60 atoms, 7 bands, 143 irreducible k-points): 4 s on 4 vCPUs (AMD EPYC).", "Together these used 52 vCPU-minutes."]}}